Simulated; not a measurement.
{"formula": "Sc2HfFe", "space_group": "Cmcm", "property": "Bader charges", "method": {"name": "r²SCAN, with Bader's analysis of the density", "program": "our DFT code", "known_error": "In our tests on over 100 crystals, our DFT code's and VASP's mean charges of an element differed by 0.01 e in the median, and by about 0.3 e at most, in perchlorates, where our DFT code's match a calculation with all the electrons."}, "notes": ["A Bader charge is not an oxidation state: in a salt it's usually smaller, and in an alloy it also counts how the atoms share the space.", "Our own script averages the atoms' charges, and gives any maximum of the density on a bond between two like atoms of a non-metal or metalloid to those atoms.", "Electrons between the atoms, as in an electride, count as an atom's unless the density has a maximum there.", "The values leave out spin–orbit coupling.", "The remaining notes are on the crystal's structure and ground state.", "r²SCAN puts the magnetic metals Cr, Fe and Co too low in energy beside many of their compounds, so one that has been made can seem unstable, most of all where that element is among its competing phases.", "r²SCAN can give a metal moments that are too large, or that the real one lacks, and can choose the wrong order."], "structure": {"cell": {"a": 3.407, "b": 11.068, "c": 8.517}, "sites": [["Sc", "8f", 0, 0.1377, 0.0628], ["Hf", "4c", 0, 0.4337, 0.25], ["Fe", "4c", 0, 0.7615, 0.25]], "relaxed_in": "r²SCAN", "starting_structure": "a calculated one from the Alexandria database"}, "values": {"mean_charges_e": {"Sc": 1.25, "Hf": -0.24, "Fe": -2.27}, "mean_basin_volumes_Å3": {"Sc": 13.2, "Hf": 27.5, "Fe": 26.3}}, "ground_state": {"method": "r²SCAN", "program": "our DFT code", "energy_above_hull_meV_per_atom": 128, "magnetic_order": "antiferromagnetic"}, "run_times": {"this_property": ["Our DFT code, r²SCAN single point with Bader charges (8 atoms, 576 k-points, spin-polarised): 1.9 min on 16 vCPUs (Intel Xeon)."]}}